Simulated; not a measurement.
{"formula": "C16H14N6O", "space_group": "P-1", "property": "effective masses", "method": {"name": "r²SCAN+rVV10 without spin–orbit coupling or phonons, as the bare bands' conductivity masses, averaged over each edge's carriers at 300 K", "program": "The DFT code and BoltzTraP2 26.3.1"}, "notes": ["A carrier's mass is the harmonic mean over directions.", "The distance to the next band is the least at one k-point, among the states within 0.1 eV of the edge.", "A density-of-states mass gives the effective density of states at 300 K, and can lie under the conductivity mass where a band isn't parabolic.", "Values are capped at 50 mₑ. A heavier mass is only rough, and the interpolation's noise can make it far too light.", "Coordinates of k are in the reciprocal axes of the conventional cell.", "The remaining notes are on the crystal's structure and ground state.", "In a crystal of molecules, the gap in r²SCAN+rVV10 was typically 35 to 45% narrower than by G₀W₀ in our tests."], "caution": "Some of these results are doubtful; see the notes after them.", "structure": {"cell": {"a": 8.434, "b": 8.546, "c": 10.611, "alpha": 97.58, "beta": 91.41, "gamma": 109.47}, "sites": [["C", "2i", 0.0095, 0.4427, 0.2256], ["C", "2i", 0.0362, 0.6974, 0.7136], ["C", "2i", 0.0364, 0.1764, 0.9196], ["C", "2i", 0.0422, 0.3087, 0.4056], ["C", "2i", 0.1376, 0.5898, 0.2795], ["C", "2i", 0.174, 0.4538, 0.4582], ["C", "2i", 0.176, 0.7413, 0.2104], ["C", "2i", 0.1851, 0.1507, 0.8912], ["C", "2i", 0.2104, 0.1873, 0.7665], ["C", "2i", 0.2208, 0.5929, 0.395], ["C", "2i", 0.2663, 0.0412, 0.3254], ["C", "2i", 0.298, 0.579, 0.0452], ["C", "2i", 0.3862, 0.6211, 0.9405], ["C", "2i", 0.3903, 0.7852, 0.9316], ["C", "2i", 0.4189, 0.1527, 0.3795], ["C", "2i", 0.4687, 0.9375, 0.635], ["H", "2i", 0.0341, 0.8376, -0.003], ["H", "2i", 0.0294, 0.1998, 0.5556], ["H", "2i", 0.0581, 0.5609, 0.8637], ["H", "2i", 0.1367, 0.8109, 0.7551], ["H", "2i", 0.1439, 0.0537, 0.3166], ["H", "2i", 0.2345, 0.4594, 0.5509], ["H", "2i", 0.264, 0.111, 0.9523], ["H", "2i", 0.2653, 0.4675, 0.0896], ["H", "2i", 0.3134, 0.183, 0.7092], ["H", "2i", 0.3216, 0.7052, 0.4366], ["H", "2i", 0.3364, 0.8983, 0.6041], ["H", "2i", 0.439, 0.5432, 0.8794], ["H", "2i", 0.4431, 0.2804, 0.4234], ["H", "2i", 0.4498, 0.866, 0.8637], ["O", "2i", 0.0152, 0.8271, 0.5353], ["N", "2i", 0.0181, 0.7723, 0.184], ["N", "2i", 0.0871, 0.233, 0.7209], ["N", "2i", 0.2508, 0.7124, 0.0907], ["N", "2i", 0.2932, 0.8956, 0.2838], ["N", "2i", 0.3097, 0.8412, 0.023], ["N", "2i", 0.4551, 0.907, 0.3056]], "relaxed_in": "r²SCAN+rVV10", "starting_structure": "a measured one from the Crystallography Open Database"}, "values": {"electron_mass_mₑ": 8.5, "electron_masses_by_direction_mₑ": {"at 7° from [11−1]": 4.3, "at 13° from [111]": 12, "at 6° from [1−10]": 28}, "electron_density_of_states_mass_mₑ": 7.9, "effective_density_of_conduction_states_at_300_K_per_cm3": 5.6e+20, "conduction_bottom_at": "near k = (0.24, −0.32, 0.01)", "distance_to_the_next_conduction_band_eV": 0.01, "hole_mass_mₑ": 23, "hole_masses_by_direction_mₑ": {"along b": 7.9, "at 9° from the normal to the ab plane": "over 50", "at 5° from the normal to the bc plane": "over 50"}, "hole_density_of_states_mass_mₑ": 12, "effective_density_of_valence_states_at_300_K_per_cm3": 1.1e+21, "valence_top_at": "Γ", "distance_to_the_next_valence_band_eV": 0.24}, "ground_state": {"method": "r²SCAN+rVV10", "program": "dft", "energy_above_hull_meV_per_atom": 283, "magnetic_order": "none"}, "notes_on_the_results": {"notes": ["Holes, whose edge lies at Γ: 7.92 mₑ along b, 170 at 9° from the normal to the ab plane and 1100 at 5° from the normal to the bc plane, with a harmonic mean of 22.5. Their density-of-states mass, with all bands and valleys, is 12.2 mₑ. At the edge's own wavevector, the next band lies 0.38 eV lower. Among the states within 0.1 eV of the edge, that vertical distance falls to about 0.24 eV.", "HSE06 puts the conduction bottom at zone-boundary point k = (0.5, −0.5, 0), so the electrons' masses may differ from these."], "on_the_method": {"known_error": "We have no test on crystals of molecules or on bands as narrow as its electrons' and holes', whose masses depend strongly on the functional, and whose real carriers often hop as small polarons."}}, "run_times": {"this_property": ["r²SCAN+rVV10 single point with band energies, 6 runs (74 atoms, 18 k-points): from 10 s (bands at 1 k-point) to 77 s (bands at 320 k-points) on 16 vCPUs (AMD EPYC), summing to 3.6 min.", "BoltzTraP2, band interpolation and Boltzmann transport (74 atoms, 9 bands, 327 irreducible k-points): 4 s on 4 vCPUs (Intel Xeon).", "Together these used 58 vCPU-minutes."]}}